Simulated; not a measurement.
{"formula": "NaCu(IO3)3", "space_group": "P-1", "property": "band gap and magnetic moments under pressure", "method": {"name": "r²SCAN, from cells of slightly less and more volume with the shape and atoms relaxed, at 0 K", "program": "dft", "known_error": "In our tests of r²SCAN on nine mostly stiff crystals without moments, the gap's dE/d ln V was on average 1.0 eV from the measured one and its dE/dP 7 meV per GPa, though a soft crystal's error per GPa can be many times that, and those tests say nothing of a magnet's slopes."}, "notes": ["The slopes leave out spin–orbit coupling, which can change them.", "The remaining notes are on the crystal's structure and ground state.", "r²SCAN can choose the wrong magnetic order, or give one to a crystal that really has none."], "caution": "Some of these results are doubtful; see the notes after them.", "structure": {"cell": {"a": 7.288, "b": 7.725, "c": 8.234, "alpha": 70.19, "beta": 73.09, "gamma": 81.11}, "sites": [["Na", "2i", 0.306, 0.2078, 0.137], ["Cu", "1a", 0, 0, 0], ["Cu", "1b", 0, 0, 0.5], ["I", "2i", 0.2341, 0.6372, 0.7945], ["I", "2i", 0.267, 0.7305, 0.2386], ["I", "2i", 0.2995, 0.2173, 0.5934], ["O", "2i", 0.0554, 0.8303, 0.7941], ["O", "2i", 0.0983, 0.2116, 0.7914], ["O", "2i", 0.1542, 0.1998, 0.4511], ["O", "2i", 0.2232, 0.5416, 0.0307], ["O", "2i", 0.241, 0.8637, 0.3942], ["O", "2i", 0.2523, 0.935, 0.0449], ["O", "2i", 0.3033, 0.4624, 0.5116], ["O", "2i", 0.4507, 0.7644, 0.7123], ["O", "2i", 0.4733, 0.2934, 0.8215]], "relaxed_in": "r²SCAN", "starting_structure": "a calculated one from the Materials Project"}, "values": {"gap_slope_with_pressure_meV_per_GPa": -26.2, "gap_slope_with_log_volume_eV": 0.72, "least_direct_gap_slope_with_log_volume_eV": 0.16, "log_moment_slope_with_log_volume": -0.02, "hydrostatic_bulk_modulus_GPa": 27.5}, "ground_state": {"method": "r²SCAN", "program": "dft", "energy_above_hull_meV_per_atom": 0, "band_gap_eV": 1.17, "band_gap_with_spin_orbit_eV": 1.16, "magnetic_order": "ferrimagnetic"}, "notes_on_the_results": {"notes": ["With 2% less and more volume (steps of 0.02 in ln V), and the shape and atoms relaxed, in the same magnetic order, the pressure changes by +0.59 and −0.51 GPa, which is a bulk modulus of 27.5 GPa. Each 1% of volume changes a by 0.53%, b by 0.49% and c by −0.07%, and the angles too.", "The r²SCAN gap changes by −15 meV when squeezed and by +14 meV when stretched, so dE/d ln V is 0.72 eV and dE/dP is −26.2 meV per GPa.", "The least direct gap changes by −3 meV when squeezed and by +4 meV when stretched, so its dE/d ln V is 0.16 eV and its dE/dP is −5.9 meV per GPa.", "The integral of the spin density's size, which is 0.08 μB per atom, changes by +0.04% when squeezed and by −0.04% when stretched, so d ln m/d ln V is −0.02.", "A slope of under 1 eV in the volume is within the method's error, so even its sign is unsure.", "The remaining notes are on the crystal's structure and ground state.", "Its opposed Cu moments are equal, as in an antiferromagnet, and it counts as ferrimagnetic only because no symmetry relates their sites.", "Without a U, the gap in r²SCAN of a compound with moments on an open d shell can be several times too narrow."]}, "run_times": {"this_property": ["r²SCAN relaxation in a fixed cell, 11 runs (28 atoms, 100 k-points, spin-polarised): from 99 s (4 steps) to 3.0 min (7 steps) on 16 vCPUs, summing to 25 min.", "r²SCAN single point with band energies, 3 runs (28 atoms, 100 k-points, spin-polarised): from 50 s (bands at 55 k-points) to 54 s (bands at 51 k-points) on 16 vCPUs (AMD EPYC), summing to 2.6 min.", "Together these used 7.2 vCPU-hours."]}}